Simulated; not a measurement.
{"formula": "Cs2K2Cd3O5", "space_group": "P-1", "property": "orbital make-up of the electronic states", "method": {"name": "r²SCAN, with Löwdin's projections of the states", "program": "our DFT code", "known_error": "In our tests on 61 crystals, our DFT code and VASP agreed within 0.05 eV on a centre and 1 point on a share nine times in ten, but another choice of orbitals often changes a share by 10 to 60% of itself, and typically moves a centre by 0.1 eV, or by 0.3 for an early metal's d and 0.7 for a metal's p."}, "notes": ["Our DFT code projects the states on free atoms' orbitals, made orthogonal by Löwdin's method, and our own script averages over energy, so counts and shares are approximate.", "A shell's centre is the mean energy of the middle 80% of its filled states, over all its element's atoms, and its marks are the means around their 10% and 90% points. Its count includes its share of the bonds, so a formally empty shell has one too.", "What a shell has below the lowest energy that is counted, as in the 2s bands of N, O and F, is left out, so its count can be short.", "In our tests against measurement (in arXiv:1505.05245 and arXiv:2007.11150), r²SCAN put the d states of Zn and Cd 1.6 to 3.2 eV too high.", "The shares of the highest filled and the lowest empty state are means over any states that are degenerate with them. Those within 0.3 eV can differ, since a flatter band nearby can outweigh that state.", "The empty d shell of Cs isn't projected on, so the other atoms' shares take in part of that weight.", "These states are calculated without spin–orbit coupling, which would split Cs 5p.", "The remaining notes are on the crystal's structure and ground state.", "The gap of an oxide of Zn, Cd, In or tetravalent Sn in r²SCAN is often half the real one."], "caution": "Some of these results are doubtful; see the notes after them.", "values": {"filled_shells": {"Cs 5p": {"electrons_per_atom": 5.9, "centre_eV": -8.11, "lower_mark_eV": -8.6, "upper_mark_eV": -7.4}, "K 3p": {"electrons_per_atom": 6.0, "centre_eV": -12.74, "lower_mark_eV": -12.9, "upper_mark_eV": -12.5}, "Cd 4d": {"electrons_per_atom": 10.0, "centre_eV": -6.66, "lower_mark_eV": -7.0, "upper_mark_eV": -5.7}, "O 2p": {"electrons_per_atom": 5.3, "centre_eV": -1.14, "lower_mark_eV": -3.7, "upper_mark_eV": -0.2}}, "shares_within_0.3_eV_of_the_valence_band_top_percent": {"O 2p": 89, "Cd 4d": 7, "the rest": 4}, "shares_within_0.3_eV_of_the_conduction_band_bottom_percent": {"O 2p": 19, "Cd 4d": 1, "the rest": 80}, "shares_of_the_highest_filled_state_percent": {"O 2p": 88, "Cd 4d": 9, "the rest": 3}, "shares_of_the_lowest_empty_state_percent": {"O 2p": 15, "Cd 4d": 1, "the rest": 84}}, "structure": {"cell": {"a": 6.581, "b": 9.202, "c": 9.448, "alpha": 65.91, "beta": 73.74, "gamma": 71.68}, "sites": [["Cs", "2i", 0.0523, 0.0799, 0.1504], ["Cs", "2i", 0.3922, 0.2099, 0.7483], ["K", "2i", 0.0547, 0.4498, 0.1957], ["K", "2i", 0.2426, 0.0696, 0.4783], ["Cd", "2i", 0.123, 0.642, 0.4077], ["Cd", "2i", 0.4026, 0.6829, 0.9955], ["Cd", "2i", 0.4341, 0.6682, 0.6713], ["O", "2i", 0.1121, 0.7532, 0.1554], ["O", "2i", 0.1824, 0.7796, 0.5236], ["O", "2i", 0.2315, 0.3775, 0.4607], ["O", "2i", 0.3184, 0.4982, 0.907], ["O", "2i", 0.4332, 0.8657, 0.7589]], "relaxed_in": "r²SCAN", "starting_structure": "a calculated one from the Materials Project"}, "ground_state": {"method": "r²SCAN", "program": "our DFT code", "energy_above_hull_meV_per_atom": 0, "magnetic_order": "none"}, "notes_on_the_results": {"notes": ["Energies are from the valence-band top, and states are counted down to −12 eV, or −17 for Cs 5p, K 3p and Cd 4d. A shell may have gaps between its marks, so its centre is a mean and needn't be a level. Weight in a distant band can pull a mark far out, and the centre too.", "The highest energy at which Cs 5p holds most of the states is −7.70 eV, and the next band begins 0.55 eV above that. The highest energy at which K 3p holds most of the states is −12.45 eV, and the next band begins 3.75 eV above that.", "The rest of the states lies in shells that aren't named, such as most elements' outer s, or in no orbital, as between the atoms. At the conduction-band bottom it is so large that the named shells are a poor description. Most metals' empty p shells aren't projected on, so their neighbours' counts and shares take in part of that weight."]}, "run_times": {"this_property": ["Our DFT code, r²SCAN single point with density of states (24 atoms, 36 k-points, 441-point k-mesh for the density of states): 89 s on 16 vCPUs (AMD EPYC)."]}}